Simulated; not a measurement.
{"formula": "Y10RuAg3", "space_group": "P6_3/mmc", "property": "Mössbauer parameters", "of": {"nucleus": "99Ru"}, "method": {"name": "r²SCAN", "program": "dft", "known_error": "In our tests its isomer shifts missed 11 measured ones by 0.06 mm/s on average, of a range of 1.9."}, "notes": ["The parameters are for atoms at rest. Velocities are for the γ ray of 89.4 keV. The coupling is eQVzz, for the excited level's tabulated quadrupole moment Q of +231 mb (Stone, IAEA, INDC(NDS)-0833, 2021).", "The hyperfine field rests on the calculated magnetic order, leaves out its orbital and dipolar parts, which can be as large, and isn't given as a value. In our tests on two oxides, with parallel spins, it was 0.9 and 2.9 times the measured one.", "The isomer shift is against Ru metal, from the density at the nucleus by a straight line that is fitted to the measured shifts of 11 sites. Four of those are complex ions, which we calculated in salts of our own choice. We haven't compared this nucleus's calculated couplings with measured ones.", "The gradients are those of the magnetic state, whose order, uneven filling of the orbitals or slight distortion can give a site a gradient or an asymmetry that the structure's symmetry forbids."], "caution": "The crystal's structure or ground state is in some doubt; see the notes after the results.", "values": {"sites": {"Ru": {"isomer_shift_mm_per_s": 0.36, "quadrupole_coupling_mm_per_s": 0.83, "Vzz_1e21_V_per_m2": 10.7, "asymmetry": 0, "Vzz_axis": "along c", "contact_hyperfine_field_T": null}}}, "structure": {"cell": {"a": 9.514, "c": 9.686}, "sites": [["Y", "2a", 0, 0, 0], ["Y", "6h", 0.5414, 0.0828, 0.25], ["Y", "12k", 0.2087, 0.4174, 0.0603], ["Ru", "2c", "1/3", "2/3", 0.25], ["Ag", "6h", 0.8842, 0.7684, 0.25]], "relaxed_in": "r²SCAN", "starting_structure": "a guess, made by putting other elements into another crystal's structure, and relaxing or resizing it with learned potentials"}, "ground_state": {"method": "r²SCAN", "program": "dft", "energy_above_hull_meV_per_atom": 0, "magnetic_order": "ferromagnetic", "kind_of_order_is_decided_in_this_method": false}, "notes_on_the_results": {"notes": ["At Ru the calculation gives a contact hyperfine field of −1.1 T, counted as positive along the crystal's net spin moment.", "By Löwdin's projections, Ru's d orbitals hold 7.63 electrons, and dxy + dx²−y² − (dxz + dyz)/2 − dz² is −0.03, with z along the axis of Vzz. These counts move charge from anions to cations, so they compare only between sites with like neighbours, and to about 0.03 electron. A positive imbalance makes Vzz more positive, but uneven p orbitals, which aren't counted, often outweigh it.", "The remaining notes are on the crystal's structure and ground state.", "The magnetic order is undecided, since the lowest states are too close to rank with confidence. DFT often gives a metal weak moments that the real one lacks, so this one's may not be real."]}, "run_times": {"this_property": ["r²SCAN single point with electric field gradients, 2 runs (28 atoms, spin-polarised): 40 s (5×5×5 k-mesh) and 85 s (6×6×6 k-mesh) on 16 vCPUs (AMD EPYC).", "r²SCAN single point (28 atoms, 135 k-points, spin-polarised): 98 s on 16 vCPUs (Intel Xeon).", "Together these used 59 vCPU-minutes."]}}